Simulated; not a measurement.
{"formula": "Cu2RhO2(SeO4)", "space_group": "C2/c", "property": "plasma frequency and Fermi velocity", "method": {"name": "r²SCAN+U (U = 3 eV on Cu)", "program": "The DFT code and BoltzTraP2 26.3.1", "known_error": "In our tests on 28 metals, its plasma frequencies missed the measured ones by 13% in the median and were mostly too high, most of all in the magnets Fe and FeSn, at 1.7 and 2.6 times the measured."}, "notes": ["BoltzTraP2 interpolated the bands from 2001 irreducible k-points. The sums over the Fermi surface are at 300 K, without spin–orbit coupling. The plasma frequency is Drude's, unscreened. All electrons are taken to have one mean free path λ, which isn't calculated. Correlations that make electrons heavier are left out.", "These figures depend on the U, and this method can leave a real Mott insulator metallic.", "These are the figures of the magnetic order that is given, and can change much with that order.", "The remaining notes are on the crystal's structure and ground state.", "r²SCAN+U can choose the wrong magnetic order, or give one to a crystal that really has none."], "caution": "The crystal's structure or ground state is in some doubt; see the notes after the results.", "values": {"plasma_frequency_eV": 0.93, "rms_fermi_velocity_1e5_m_per_s": 0.94, "resistivity_times_mean_free_path_1e-16_ohm_m2": 57.0, "lowest_plasma_frequency_eV": 0.64, "highest_plasma_frequency_eV": 1.21, "resistivity_times_mean_free_path_along_best_axis_1e-16_ohm_m2": 35.2, "resistivity_times_mean_free_path_along_worst_axis_1e-16_ohm_m2": 115, "spin_polarisation_of_current_percent": -100}, "structure": {"cell": {"a": 9.69, "b": 8.889, "c": 5.19, "beta": 96.23}, "sites": [["Cu", "8f", 0.1978, 0.1035, 0.2946], ["Rh", "4e", 0, 0.4124, 0.25], ["Se", "4e", 0, 0.7822, 0.25], ["O", "8f", 0.1, 0.253, 0.0811], ["O", "8f", 0.1054, 0.4211, 0.5993], ["O", "8f", 0.1226, 0.101, 0.6506]], "relaxed_in": "r²SCAN+U (U = 3 eV on Cu)", "starting_structure": "a calculated one from the Alexandria database"}, "ground_state": {"method": "r²SCAN+U", "program": "dft", "energy_above_hull_meV_per_atom": 151, "magnetic_order": "ferromagnetic", "kind_of_order_is_decided_in_this_method": false}, "notes_on_the_results": {"notes": ["The plasma frequency is 1.21 eV at 6° from a, 0.85 at 6° from the normal to the ab plane and 0.64 along b, with a root mean square of 0.93.", "The resistivity times λ is 35.2 × 10⁻¹⁶ Ω m² at 7° from a, 64.5 at 7° from the normal to the ab plane and 115 along b, with a harmonic mean of 57.0.", "The mean plasma frequency is 0.01 eV for the majority spin and 0.93 eV for the minority spin, which add in squares. In these sums the two spins have 0.00 and 0.41 states per eV and atom. With one relaxation time, the current's spin polarisation is 100%, in favour of the minority spin.", "The remaining notes are on the crystal's structure and ground state.", "The magnetic order is undecided, since the lowest states are too close to rank with confidence.", "The crystal comes out as a metal with its U, which suits insulators: a U favours moments, and an order of charges or orbitals that would open a gap can be missed."]}, "run_times": {"this_property": ["r²SCAN+U single point with band energies, 12 runs (20 atoms, 448 k-points, spin-polarised): from 58 s (bands at 277 k-points) to 93 s (bands at 320 k-points) on 16 vCPUs (AMD EPYC), summing to 15 min.", "BoltzTraP2, band interpolation and Boltzmann transport, 4 runs (20 atoms, 6 bands): from 4 s (100 irreducible k-points) to 21 s (2,001 irreducible k-points) on 4 vCPUs (AMD EPYC), summing to 34 s.", "Together these used 4.2 vCPU-hours."]}}